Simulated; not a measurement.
{"formula": "Y3MgAgAu2In2", "space_group": "Amm2", "property": "relaxed structure and formation energy", "method": {"name": "r²SCAN", "program": "our DFT code", "known_error": "On alloys and other crystals with few anions or none in our tests, it missed measured formation enthalpies by 0.05 eV per atom and volumes by 1.5% on average. Its competing phases and elements may have used one too. Put on one zero, their energies agreed within 0.13 meV per atom in nine of ten, but about one magnetic run in fifty ended in another state."}, "notes": ["A learned potential took the relaxation's first steps, and DFT finished it. No distortion of lower symmetry was looked for, except any that an order of spins or orbitals brings, so the crystal may be unstable against one.", "The values with spin–orbit coupling rest on a further run, with no atom moved. All the others leave it out. In our tests on six compounds, our DFT code and VASP differed by 0.01 eV per atom on average in the coupling's effect on the formation energy.", "The hull is built from a list of measured and predicted phases of these elements, in the same method. Most of those were relaxed by a learned potential and then loosely by DFT, which in a few left the potential's cell as it was.", "In our tests the cohesive energies of 22 transition metals missed by 0.4 eV per atom on average, and a compound carries its elements' errors in proportion.", "The states at the Fermi level are averaged over about 0.1 eV.", "A label such as Y1 counts that element's sites, in the structure's order.", "Our list of phases has no other structure of this formula, so none was compared."], "structure": {"cell": {"a": 3.929, "b": 13.546, "c": 7.717}, "sites": [["Y", "2a", 0, 0, 0], ["Y", "4d", 0, 0.2065, 0.3839], ["Mg", "2b", 0.5, 0, 0.336], ["Ag", "2a", 0, 0, 0.5836], ["Au", "4e", 0.5, 0.1622, 0.0944], ["In", "4e", 0.5, 0.1297, 0.7144]], "relaxed_in": "r²SCAN", "before_relaxation": {"source": "a calculated one from the Open Quantum Materials Database", "space_group": "Amm2", "cell": {"a": 3.973, "b": 13.547, "c": 7.741}, "sites": [["Y", "2a", 0, 0, 0], ["Y", "4d", 0, 0.2053, 0.388], ["Mg", "2b", 0.5, 0, 0.3371], ["Ag", "2a", 0, 0, 0.584], ["Au", "4e", 0.5, 0.1618, 0.0984], ["In", "4e", 0.5, 0.1298, 0.7185]]}}, "values": {"formation_energy_eV_per_atom": -0.724, "energy_above_hull_meV_per_atom": 0, "cohesive_energy_eV_per_atom": 3.9, "band_gap_eV": 0.0, "states_at_fermi_level_per_eV_per_atom": 0.49, "unenhanced_sommerfeld_coefficient_mJ_per_K2_per_mol_of_atoms": 1.16, "density_g_per_cm3": 8.27, "volume_Å3_per_atom": 22.81, "magnetic_order": "none", "formation_energy_with_spin_orbit_eV_per_atom": -0.745, "band_gap_with_spin_orbit_eV": 0.0, "states_at_fermi_level_with_spin_orbit_per_eV_per_atom": 0.52, "dimensions_of_bonding": 3, "is_polar": true, "nearest_neighbours_Å": {"Mg–Ag": 2.74, "Ag–In": 2.82, "Mg–Au": 2.88, "Y–Au": 3.03}, "neighbours": {"Y1": "4 Au at 3.04 Å, 1 Ag at 3.21 Å, 2 Mg at 3.25 Å and 4 In at 3.44 Å", "Y2": "4 Au (2 at 3.03 and 2 at 3.11 Å), 1 Ag at 3.19 Å, 4 In (2 at 3.24 and 2 at 3.38 Å) and 2 Mg at 3.44 Å", "Mg": "2 Ag at 2.74 Å, 2 Au at 2.88 Å, 6 Y (2 at 3.25 and 4 at 3.44 Å) and 2 In at 3.41 Å", "Ag": "2 Mg at 2.74 Å, 4 In at 2.82 Å and 3 Y (2 at 3.19 and 1 at 3.21 Å)", "Au": "1 Mg at 2.88 Å, 2 In at 2.97 Å and 6 Y (2 at 3.03, 2 at 3.04 and 2 at 3.11 Å)", "In": "2 Ag at 2.82 Å, 2 Au at 2.97 Å, 6 Y (2 at 3.24, 2 at 3.38 and 2 at 3.44 Å) and 1 Mg at 3.41 Å"}, "shortest_distances_of_other_pairs_Å": {"In–In": 3.51, "Y–Y": 3.93, "Mg–Mg": 3.93, "Ag–Ag": 3.93, "Au–Au": 3.93}, "lowest_mixture_of_other_formulas": [{"formula": "Y3Mg2Au3In", "space_group": "Amm2", "share_of_atoms": 0.5, "formation_energy_eV_per_atom": -0.797, "structure_is_by_analogy": true}, {"formula": "YAgIn", "space_group": "P-62m", "share_of_atoms": 0.25, "formation_energy_eV_per_atom": -0.513, "structure_is_by_analogy": true}, {"formula": "Y3AgAu2In3", "space_group": "P-62m", "share_of_atoms": 0.25, "formation_energy_eV_per_atom": -0.769, "structure_is_from": "OQMD"}], "energy_above_that_mixture_meV_per_atom": -5}, "notes_on_the_results": {"notes": ["The formation energy is relative to hcp Y (ferromagnetic in r²SCAN, unlike the real metal; the moments lower that metal by about 40 meV per Y atom), hcp Mg, fcc Ag, fcc Au and tetragonal In.", "No lower state came from starting with parallel or opposed spins."]}, "run_times": {"relaxation_and_ground_state": ["The learned potential PET-MAD, first guess at the structure, which DFT may not use (9 atoms): 10 s on 4 vCPUs (Intel Xeon).", "Our DFT code, r²SCAN single point, 9 runs (9 atoms): from 15 s (168 k-points, light settings) to 41 s (168 k-points, spin-polarised, light settings) on 4 vCPUs, summing to 4.1 min.", "Our DFT code, r²SCAN single point, 4 runs (spin-polarised, light settings): from 16 s (9 atoms, 168 k-points) to 29 s (18 atoms, 96 k-points) on 16 vCPUs (AMD EPYC), summing to 93 s.", "Our DFT code, r²SCAN relaxation, 2 runs (9 atoms): 17 s (180 k-points, 6 steps) and 41 s (480 k-points, 7 steps) on 16 vCPUs (AMD EPYC).", "Our DFT code, r²SCAN single point with band energies (9 atoms, 210 k-points, bands at 197 k-points): 27 s on 16 vCPUs (AMD EPYC).", "Our DFT code, r²SCAN single point with density of states (9 atoms, 96 k-points, 768-point k-mesh for the density of states): 14 s on 16 vCPUs (AMD EPYC).", "Our DFT code, r²SCAN+SOC single point with density of states (9 atoms, 96 k-points, 768-point k-mesh for the density of states): 48 s on 16 vCPUs (AMD EPYC).", "Together these used 81 vCPU-minutes."]}}